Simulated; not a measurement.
{"formula": "K4ZnAs2", "space_group": "R-3m", "property": "effective masses", "method": {"name": "r²SCAN+rVV10 without spin–orbit coupling or phonons, as the bare bands' conductivity masses, averaged over each edge's carriers at 300 K", "program": "The DFT code and BoltzTraP2 26.3.1", "known_error": "We have no test on bands as narrow as its holes', whose masses depend strongly on the functional, and whose real carriers often hop as small polarons, while in our tests the electrons' masses of 12 semiconductors were 8% off HSE06's."}, "notes": ["A carrier's mass is the harmonic mean over directions.", "The distance to the next band is the least at one k-point, among the states within 0.1 eV of the edge.", "Coordinates of k are in the reciprocal axes of the conventional cell.", "The remaining notes are on the crystal's structure and ground state.", "The gap in r²SCAN+rVV10 is typically 20 to 30% too narrow, by our tests."], "values": {"electron_mass_mₑ": 0.27, "electron_masses_by_direction_mₑ": {"in the ab plane": 0.29, "along c": 0.24}, "electron_density_of_states_mass_mₑ": 0.27, "effective_density_of_conduction_states_at_300_K_per_cm3": 3.4e+18, "conduction_bottom_at": "Γ", "distance_to_the_next_conduction_band_eV": 1.91, "hole_mass_mₑ": 3.9, "hole_masses_by_direction_mₑ": {"in the ab plane": 2.9, "along c": 16}, "hole_density_of_states_mass_mₑ": 10, "effective_density_of_valence_states_at_300_K_per_cm3": 8.5e+20, "valence_top_at": "zone-boundary point k = (0, 0.5, 1)", "distance_to_the_next_valence_band_eV": 0.0}, "structure": {"cell": {"a": 5.69, "c": 26.706}, "sites": [["K", "6c", 0, 0, 0.2085], ["K", "6c", 0, 0, 0.3829], ["Zn", "3a", 0, 0, 0], ["As", "6c", 0, 0, 0.0854]], "relaxed_in": "r²SCAN+rVV10", "starting_structure": "a measured one from the Crystallography Open Database"}, "ground_state": {"method": "r²SCAN+rVV10", "program": "dft", "energy_above_hull_meV_per_atom": 0, "magnetic_order": "none"}, "run_times": {"this_property": ["r²SCAN+rVV10 single point with band energies, 2 runs (7 atoms, 32 k-points): 8 s (bands at 32 k-points) and 8 s (bands at 31 k-points) on 4 vCPUs (AMD EPYC).", "r²SCAN+rVV10 single point with band energies, 4 runs (7 atoms, 32 k-points): from 7 s (bands at 320 k-points) to 10 s (bands at 204 k-points) on 16 vCPUs (AMD EPYC), summing to 33 s.", "BoltzTraP2, band interpolation and Boltzmann transport (7 atoms, 3 bands, 481 irreducible k-points): 18 s on 4 vCPUs (AMD EPYC).", "Together these used 11 vCPU-minutes."]}}